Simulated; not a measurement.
{"material": "Ta₂AlC on GaN(0001)", "family": "contacts to nitride semiconductors", "design": {"semiconductor": "GaN", "face": "(0001)", "contact": "Ta2AlC"}, "name": "Ta₂AlC on GaN(0001)", "semiconductor": "GaN", "semiconductor_face": "(0001)", "contact": "Ta2AlC", "contact_structure": "MAX phase", "contact_space_group": "P6_3/mmc", "spin": "none, so any magnetic order is left out", "terminating_element": null, "segregated_element": null, "method": "Periodic cells of alternating semiconductor and contact, each with two interfaces and its own orientation of the contact, which takes the strain. The learned potential PET-MAD chose each cell's endings and arrangement. Our DFT code then relaxed all but the semiconductor's middle in r²SCAN (PAW, 480 eV). A barrier joins r²SCAN's Fermi level to the bulk's HSE06 band edges through the electrostatic potential in that middle, with spin–orbit coupling in the valence edge. It is the named face's, and the interface energy is the mean of that face's and the opposite one's. The interface energy is against the bulk semiconductor and the strained contact, whose strain energy is the learned potential's, at the chemical potentials given, which are in the middle of any range that is left free, and against the pure element for any added atoms. That with no reservoir has each cell at the potentials that favour it least, of those that the two crystals allow. A relaxation has settled once its forces are under 0.12 eV/Å and the next step promises under 0.03 eV, or once they are under 0.35 eV/Å and two steps have gained under 0.03 eV.", "check_against_measurements": {"summary": "This method failed its comparison with measurements on such contacts. Against published electron barriers of 13 contacts on GaN and AlN, it was 1.16 eV off (root mean square), though studies of n-type and p-type layers differ by more than that among themselves. Within one study, the difference between two contacts was 1.00 eV off, which is worse than the 0.42 eV of predicting none. AlGaN₂, BN, most compounds and interface energies are unchecked. That comparison came before the search was made to favour stoichiometric faces, and a rerun of most of its cases was still worse than predicting none. The calculated gaps of GaN and AlN are 3.15 and 5.61 eV, against a measured 3.43 (Liu et al., MRS Proceedings) and 6.02 (Physical Review B 82, 075208, 2010). So these values are this method's, and aren't known to be a real contact's.", "properties": {}}, "notes": ["on this polar face the barrier is rough, as the potential's slope in the semiconductor's middle is followed in a straight line to the face", "every interface is clean and at 0 K; the search lets the outer 3 to 4 Å of each crystal mix, which for a reactive metal can take up most or all of the contact, as that may be only 11 Å thick", "the search is short and can miss the lowest arrangement, and the barriers have no image lowering or band bending", "the k-mesh is shifted to leave out the zone's centre, so states at a band's very edge aren't sampled; a negative barrier means that the Fermi level lies in the band, and its size is rough", "VASP supplied the band edges' small steps from the k-mesh to the true extrema, and the spin–orbit shift", "in choosing the cells, any more or less N than a stoichiometric face has was priced at whichever end of the semiconductor's range of chemical potentials favours it least", "the search could add or remove outer atoms, so the element that meets the contact needn't be the one that usually ends this face"], "caution": "Some of these results are doubtful; see the notes after them.", "electron_barrier_eV": 1.08, "hole_barrier_eV": 2.07, "hse06_band_gap_eV": 3.15, "interface_energy_J_per_m2": -0.94, "interface_energy_with_no_reservoir_J_per_m2": 0.41, "values_are": "means over the cells", "cells_without_a_result": 0, "barrier_standard_error_eV": 0.27, "barrier_standard_error_is": "from the 0.27 eV by which such a contact's cells usually scatter", "chemical_potentials_against_the_elements_eV": {"Ga": -0.65, "N": -0.65, "Ta": -0.41, "Al": -0.83, "C": -0.83}, "cells": [{"contact_face": "(0001)", "contact_strains_percent": [3.6, 3.6], "area_angstrom2": 26.4, "formula": "C9Al6Ga24N27Ta18", "electron_barrier_eV": 1.08, "hole_barrier_eV": 2.07, "interface_energy_J_per_m2": -0.94, "rough_electron_barrier_at_the_opposite_face_eV": 0.62, "k_mesh": [6, 6, 1], "largest_force_eV_per_angstrom": 0.118, "relaxation_settled": true, "thickest_mixed_layer_angstrom": 0.0, "contact_atoms": 33, "contact_atoms_over_3.6_angstrom_from_the_semiconductors": 21, "structure_from_the_learned_potential": {"lattice_angstrom": [[0.0, 5.523, 0.0], [-4.783, -2.761, 0.0], [-0.024, -0.003, 39.848]], "species": ["Ta", "Ta", "Ta", "C", "C", "C", "Ta", "Ta", "Ta", "N", "N", "N", "Ga", "Ga", "Ga", "N", "N", "N", "Ga", "Ga", "Ga", "N", "N", "N", "Ga", "Ga", "Ga", "N", "N", "N", "Ga", "Ga", "Ga", "N", "N", "N", "Ga", "Ga", "Ga", "N", "N", "N", "Ga", "Ga", "Ga", "N", "N", "N", "Ga", "Ga", "Ga", "N", "N", "N", "Ga", "Ga", "Ga", "N", "N", "N", "Ta", "Ta", "Ta", "C", "C", "C", "Ta", "Ta", "Ta", "Al", "Al", "Al", "Ta", "Ta", "Ta", "C", "C", "C", "Ta", "Ta", "Ta", "Al", "Al", "Al"], "cartesian_positions_angstrom": [[-3.176, 1.839, -15.171], [-1.582, -0.923, -15.171], [-4.77, -0.923, -15.171], [-4.769, 0.917, -13.948], [-3.175, -1.844, -13.948], [-1.58, 0.917, -13.948], [-4.768, 2.756, -12.771], [-3.174, -0.005, -12.771], [-1.58, 2.756, -12.771], [-4.776, -2.761, -10.694], [-3.182, -0.0, -10.694], [-1.588, 2.761, -10.694], [-3.182, 1.84, -10.044], [-1.588, 4.602, -10.044], [-4.776, -0.921, -10.044], [-3.185, 1.842, -8.108], [-1.59, -0.92, -8.108], [-4.779, -0.92, -8.108], [-1.591, 2.762, -7.452], [-3.185, 0.001, -7.452], [-4.779, -2.76, -7.452], [-3.187, 0.0, -5.513], [0.001, 0.0, -5.513], [-1.592, 2.761, -5.513], [0.002, 1.842, -4.861], [-1.592, -0.92, -4.861], [-3.186, 1.842, -4.861], [0.0, 1.841, -2.917], [-1.594, -0.92, -2.917], [-3.188, 1.841, -2.917], [-3.188, 0.0, -2.277], [0.0, 0.0, -2.277], [-1.594, 2.761, -2.277], [-3.188, 0.0, -0.32], [0.0, 0.0, -0.32], [-1.594, 2.761, -0.32], [0.0, 1.841, 0.32], [-1.594, -0.92, 0.32], [-3.188, 1.841, 0.32], [0.0, 1.841, 2.277], [-1.594, -0.92, 2.277], [-3.188, 1.841, 2.277], [-3.188, 0.0, 2.917], [0.0, 0.0, 2.917], [-1.594, 2.761, 2.917], [-3.19, -0.001, 4.877], [-0.002, -0.001, 4.877], [-1.596, 2.76, 4.877], [-0.001, 1.841, 5.505], [-1.595, -0.921, 5.505], [-3.19, 1.84, 5.505], [-3.192, 1.84, 7.465], [-1.597, -0.922, 7.465], [-0.003, 1.839, 7.465], [-1.597, 2.76, 8.084], [-0.003, -0.001, 8.084], [-3.192, -0.001, 8.084], [-1.596, 2.757, 10.02], [-0.002, 5.518, 10.02], [-3.19, -0.004, 10.021], [-0.003, 1.84, 11.116], [-1.598, -0.922, 11.116], [-3.192, 1.84, 11.117], [-1.598, 0.917, 12.393], [-0.004, 3.678, 12.393], [-3.192, 3.678, 12.393], [-1.601, 2.758, 13.543], [-3.196, -0.003, 13.543], [-0.007, -0.003, 13.543], [-3.198, 1.838, 15.721], [-0.009, 1.838, 15.721], [-1.603, -0.924, 15.721], [-1.602, 2.758, 17.906], [-3.196, -0.004, 17.906], [-0.008, -0.004, 17.906], [-3.195, 3.677, 19.103], [-0.007, 3.677, 19.103], [-1.601, 0.916, 19.103], [-3.196, 1.836, 20.302], [-0.008, 1.836, 20.302], [-1.602, -0.925, 20.302], [-1.609, 2.755, 22.488], [-3.203, -0.006, 22.488], [-0.014, -0.006, 22.488]]}, "structure_relaxed_in_r2scan": {"lattice_angstrom": [[0.0, 5.523, 0.0], [-4.783, -2.761, 0.0], [-0.013, -0.002, 39.882]], "species": ["Ta", "Ta", "Ta", "C", "C", "C", "Ta", "Ta", "Ta", "N", "N", "N", "Ga", "Ga", "Ga", "N", "N", "N", "Ga", "Ga", "Ga", "N", "N", "N", "Ga", "Ga", "Ga", "N", "N", "N", "Ga", "Ga", "Ga", "N", "N", "N", "Ga", "Ga", "Ga", "N", "N", "N", "Ga", "Ga", "Ga", "N", "N", "N", "Ga", "Ga", "Ga", "N", "N", "N", "Ga", "Ga", "Ga", "N", "N", "N", "Ta", "Ta", "Ta", "C", "C", "C", "Ta", "Ta", "Ta", "Al", "Al", "Al", "Ta", "Ta", "Ta", "C", "C", "C", "Ta", "Ta", "Ta", "Al", "Al", "Al"], "cartesian_positions_angstrom": [[-3.183, 1.84, -15.18], [-1.589, -0.922, -15.18], [-4.777, -0.922, -15.18], [-4.776, 0.919, -13.949], [-3.182, -1.843, -13.949], [-1.588, 0.919, -13.949], [-4.778, 2.761, -12.778], [-3.184, -0.001, -12.778], [-1.59, 2.761, -12.778], [-4.78, -2.761, -10.682], [-3.186, -0.0, -10.682], [-1.592, 2.761, -10.682], [-3.186, 1.841, -10.052], [-1.592, 4.602, -10.052], [-4.78, -0.92, -10.052], [-3.187, 1.841, -8.099], [-1.592, -0.92, -8.099], [-4.781, -0.92, -8.099], [-1.593, 2.761, -7.456], [-3.187, 0.0, -7.456], [-4.781, -2.761, -7.456], [-3.188, 0.0, -5.509], [0.001, 0.0, -5.509], [-1.593, 2.761, -5.509], [0.001, 1.841, -4.865], [-1.594, -0.92, -4.865], [-3.188, 1.841, -4.865], [0.0, 1.841, -2.917], [-1.594, -0.92, -2.917], [-3.188, 1.841, -2.917], [-3.188, 0.0, -2.277], [0.0, 0.0, -2.277], [-1.594, 2.761, -2.277], [-3.188, 0.0, -0.32], [0.0, 0.0, -0.32], [-1.594, 2.761, -0.32], [0.0, 1.841, 0.32], [-1.594, -0.92, 0.32], [-3.188, 1.841, 0.32], [0.0, 1.841, 2.277], [-1.594, -0.92, 2.277], [-3.188, 1.841, 2.277], [-3.188, 0.0, 2.917], [0.0, 0.0, 2.917], [-1.594, 2.761, 2.917], [-3.19, -0.001, 4.869], [-0.002, -0.001, 4.869], [-1.596, 2.76, 4.869], [-0.002, 1.84, 5.504], [-1.596, -0.921, 5.504], [-3.19, 1.84, 5.504], [-3.192, 1.84, 7.457], [-1.598, -0.922, 7.457], [-0.004, 1.84, 7.457], [-1.598, 2.76, 8.089], [-0.004, -0.001, 8.089], [-3.192, -0.001, 8.089], [-1.599, 2.759, 10.025], [-0.005, 5.52, 10.025], [-3.194, -0.002, 10.025], [0.006, 1.832, 11.129], [-1.588, -0.93, 11.129], [-3.182, 1.832, 11.129], [-1.599, 0.917, 12.384], [-0.004, 3.678, 12.384], [-3.193, 3.678, 12.384], [-1.603, 2.76, 13.57], [-3.198, -0.001, 13.57], [-0.009, -0.001, 13.57], [-3.197, 1.839, 15.756], [-0.009, 1.839, 15.756], [-1.603, -0.922, 15.756], [-1.601, 2.758, 17.93], [-3.195, -0.004, 17.93], [-0.007, -0.004, 17.93], [-3.197, 3.679, 19.133], [-0.009, 3.679, 19.133], [-1.603, 0.918, 19.133], [-3.201, 1.84, 20.334], [-0.012, 1.84, 20.334], [-1.607, -0.921, 20.334], [-1.604, 2.759, 22.507], [-3.198, -0.002, 22.507], [-0.01, -0.002, 22.507]]}}], "notes_on_the_results": {"notes": ["in cell 1 the two interfaces together hold much more N than the semiconductor's formula gives, as the search could add and remove atoms; a real contact with less N to draw on could have another barrier", "a negative interface energy may mean that the two crystals gain by reacting, or may come from where a free chemical potential was put in its range. The barrier is that of the arrangements found, and another search could give a different one", "the search could add or remove atoms at the chemical potentials given, as if from a reservoir, and the interface energy includes what that gained; had the two crystals been their only source, with pure elements left over, the same cells would give 0.41 J/m², or less if those elements reacted in turn"]}, "run_times": ["structure search with the learned potential PET-MAD, 2 runs (84 to 205 atoms): 491 to 1,030 s each on 16 vCPUs (AMD EPYC).", "r²SCAN relaxation in our DFT code (84 atoms): 104 s on 16 vCPUs (AMD EPYC).", "r²SCAN single point in our DFT code (84 atoms): 172 s on 16 vCPUs (AMD EPYC)."]}